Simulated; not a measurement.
{"formula": "W", "space_group": "Pm-3n", "property": "dilute substitutional solute", "of": {"solute": "Al"}, "method": {"name": "r²SCAN supercell, relaxed in a fixed cell and corrected for its strain", "program": "dft", "known_error": "In pure non-magnetic metals, plain r²SCAN missed 22 measured heats of solution by 0.13 eV on average and up to 0.5, 32 changes of volume by 0.6 Å³ and up to 3.8, with transition metals' the worst, and 18 bindings with a vacancy by 0.07 eV and up to 0.2, and all three heats at saturation were 0.3 to 0.7 eV too high."}, "notes": ["One atom of Al took the place of one of W in a supercell of 64 atoms that repeats every 10.1 Å, and the atoms were relaxed in the fixed cell. Each of two unlike sites was calculated.", "No site between the atoms was calculated. Each relaxation kept its starting symmetry, so a lower form with less would have been missed. Zero-point motion and the entropy of vibrations are left out.", "An element's sites are numbered in the order in which the structure lists them.", "The values leave out spin–orbit coupling.", "The remaining notes are on the crystal's structure and ground state.", "A real form can lie above another if it is made at high pressure or temperature. DFT can also misrank two forms, as r²SCAN puts rutile above anatase, and hcp Co above bcc."], "structure": {"cell": {"a": 5.054}, "sites": [["W", "2a", 0, 0, 0], ["W", "6c", 0.25, 0, 0.5]], "relaxed_in": "r²SCAN", "starting_structure": "a calculated one from the Open Quantum Materials Database"}, "values": {"replaces": "W", "site": ["W", "2a", 0, 0, 0], "heat_of_solution_from_its_element_eV": 0.05, "the_same_with_the_replaced_atom_put_in_its_reference_form_eV": -0.06, "heat_of_solution_at_saturation_eV": null, "change_of_volume_Å3_per_solute_atom": -2.6, "strongest_binding_with_a_neighbouring_vacancy_eV": 0.14}, "ground_state": {"method": "r²SCAN", "program": "dft", "energy_above_hull_meV_per_atom": 111, "magnetic_order": "none"}, "notes_on_the_results": {"notes": ["Its heat of solution on W1 is −0.06 eV, counted from fcc Al (space group Fm-3m). It would be 0.27 eV on W2. At saturation the heat on W1 is 0.27 eV, with a chemical potential, counted from the element at 0 K, of −0.33 eV for Al, in equilibrium with solid W₃Al (structure by analogy). That heat depends on how stable solid W₃Al really is, for which only a predicted structure was used. The higher that is, the less dissolves. The heats in these notes put the replaced atom in its element's reference form, which by this method lies 110 meV per atom below the host. That lowers them by as much, or by more where a compound sets one. The heat at saturation isn't settled for this form of the host, and is only for information.", "Relaxing moves the nearest atoms: 12 W by 0.01 Å inwards on average. By the cell's stress and the host's bulk modulus, each atom of Al would shrink the crystal by 2.6 Å³, or 16% of a mean atom's volume. No moment was put on the solute.", "Its binding energy with a vacancy of W2 at 2.83 Å is 0.14 eV, so they attract. There the Al, which is on W1, moves 0.05 Å towards the empty site. That is counted from the solute and the vacancy in cells of their own, with every cell corrected for its strain.", "The remaining notes are on the crystal's structure and ground state.", "The crystal lies 111 meV per atom above another structure of this formula, a measured one (COD 9006486) in space group Im-3m."]}, "run_times": {"this_property": ["Choice of a supercell: 2 s on 16 vCPUs (AMD EPYC).", "r²SCAN single point, 3 runs (8 atoms, 1,024 k-points): 7 to 11 s each on 4 vCPUs (AMD EPYC), summing to 27 s.", "r²SCAN single point, 8 runs: from 31 s (64 atoms, 3×3×3 k-mesh, spin-polarised) to 4.5 min (63 atoms, 128 k-points) on 16 vCPUs (AMD EPYC), summing to 15 min.", "r²SCAN relaxation in a fixed cell, 8 runs (3×3×3 k-mesh): from 22 s (64 atoms, 3 steps) to 2.2 min (63 atoms, 5 steps) on 16 vCPUs (AMD EPYC), summing to 8.8 min.", "Together these used 6.5 vCPU-hours.", "Its runs, timed or not, include those on the perfect crystal, but not any shared ones behind its elements' energies and its competing phases."]}}